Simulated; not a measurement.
{"formula": "Gd3Cu4Ge4", "space_group": "Immm", "property": "Mössbauer parameters", "of": {"nucleus": "155Gd"}, "method": {"name": "r²SCAN", "program": "dft", "known_error": "In our tests its isomer shifts missed 17 measured ones by 0.02 mm/s on average, of a range of 0.7."}, "notes": ["The parameters are for atoms at rest. Velocities are for the γ ray of 86.5 keV. The coupling is eQVzz, for the ground level's tabulated quadrupole moment Q of +1270 mb (Stone, IAEA, INDC(NDS)-0833, 2021). A site's number counts its element's sites in the structure's order.", "The isomer shift is against a source in SmPd₃, from the density at the nucleus by a straight line that is fitted to the measured shifts of 17 sites. Thirteen of those sites are in closely related silicides, and none is in an oxide. In our tests on three metals, Vzz was 0.4 to 1.6 times the measured one.", "Spin–orbit coupling is left out, which can move the gradients at and beside Gd. In our tests it moved some heavy elements' by next to nothing, and Bi's in Bi₂Se₃ by over half.", "The gradients are those of the magnetic state, whose order, uneven filling of the orbitals or slight distortion can give a site a gradient or an asymmetry that the structure's symmetry forbids.", "Where the asymmetry is near 1, the signs and Vzz's axis say little.", "The remaining notes are on the crystal's structure and ground state.", "r²SCAN can choose the wrong magnetic order in a metal."], "caution": "The crystal's structure or ground state is in some doubt; see the notes after the results.", "values": {"sites": {"Gd1": {"isomer_shift_mm_per_s": 0.53, "quadrupole_coupling_mm_per_s": 2.9, "Vzz_1e21_V_per_m2": 6.59, "asymmetry": 0.83, "Vzz_axis": "along a"}, "Gd2": {"isomer_shift_mm_per_s": 0.5, "quadrupole_coupling_mm_per_s": 2.9, "Vzz_1e21_V_per_m2": 6.6, "asymmetry": 0.21, "Vzz_axis": "along b"}}, "mean_isomer_shift_mm_per_s": 0.51}, "structure": {"cell": {"a": 4.225, "b": 6.637, "c": 13.991}, "sites": [["Gd", "2a", 0, 0, 0], ["Gd", "4j", 0.5, 0, 0.3682], ["Cu", "8l", 0, 0.3128, 0.3326], ["Ge", "4h", 0, 0.1889, 0.5], ["Ge", "4i", 0, 0, 0.2165]], "relaxed_in": "r²SCAN", "starting_structure": "a calculated one from the Materials Project"}, "ground_state": {"method": "r²SCAN", "program": "dft", "energy_above_hull_meV_per_atom": 0, "magnetic_order": "antiferromagnetic", "kind_of_order_is_decided_in_this_method": false}, "notes_on_the_results": {"notes": ["No hyperfine field is given, since in our tests at Eu and Gd its contact part was 3 to 8 times the whole measured field.", "The remaining notes are on the crystal's structure and ground state.", "The magnetic order is undecided, since the lowest states are too close to rank with confidence."]}, "run_times": {"this_property": ["r²SCAN single point with electric field gradients, 2 runs (22 atoms, spin-polarised): 85 s (240 k-points) and 2.0 min (462 k-points) on 16 vCPUs (AMD EPYC)."]}}